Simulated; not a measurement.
{"formula": "CaBi2Se4", "space_group": "R-3m", "property": "lattice thermal conductivity", "of": {"temperature_K": 600}, "method": {"name": "the phonons' Boltzmann equation with three-phonon, four-phonon and isotope scattering, and wave-like tunnelling between branches, on forces from r²SCAN+rVV10", "program": "The DFT code, phono3py 4.13 and FourPhonon 1.3, with our own scripts for the force constants", "known_error": "In our test of r²SCAN+rVV10 near 300 K on 14 crystals of layers or chains, and none of molecules, it was typically a factor of 1.4 from the measured value, and mostly too high."}, "notes": ["The crystal is taken as perfectly ordered, and any mixing of its elements on one kind of site, as in a solid solution, would usually lower the conductivity, and greatly if their masses differ widely.", "The conductivity is a mean over directions, for the perfect lattice as it is at 0 K, whether or not that survives to this temperature.", "The force constants were fitted to the forces in 114 randomly displaced supercells, with Born charges found by perturbation theory with r²SCAN.", "The strongest bonds set the cubic forces' share, which says little of a loosely held atom.", "The carriers' medians are weighted by the heat that each mode carries, and that of the free path needn't be the product of the other two. These medians follow whichever modes still carry the heat, so more scattering can raise them.", "Branches are counted from the lowest at each wavevector.", "The phonons' mesh has 1,521 wavevectors, and a listed mode's share of the heat is that of all its equivalent wavevectors together. The modes nearest Γ also stand for the longer waves that the mesh misses, so their shares, and those of the lowest frequencies, depend on the mesh.", "Tunnelling between branches is in the conductivity, and is left out of the shares of the heat and of the medians.", "An element's sites are numbered in the order in which the structure lists them.", "Wavevectors q are in the reciprocal axes of the conventional cell.", "The vibrations are calculated without spin–orbit coupling, which can shift them with such heavy atoms.", "The remaining notes are on the crystal's structure and ground state.", "The ground state's two gaps alone don't show whether spin–orbit coupling has inverted the bands.", "Without spin–orbit coupling, the gap in r²SCAN+rVV10 of a compound of Pb, Bi or Po can be far wider than the real one, as it is in PbTe and Bi₂Te₃.", "With spin–orbit coupling a gap in r²SCAN+rVV10 is usually too narrow, unless the bands are inverted, so it needn't be nearer the real one than the gap without."], "caution": "Some of these results are doubtful; see the notes after them.", "values": {"conductivity_W_per_m_K": 1.2, "conductivity_by_axis_W_per_m_K": {"a": 1.6, "b": 1.6, "c": null}, "isotopically_pure_conductivity_W_per_m_K": 1.2, "conductivity_in_100_nm_grains_W_per_m_K": 0.99, "frequency_below_which_heat_is_carried_in_100_nm_grains_cm-1": {"50%": 42, "90%": 114}, "percent_of_heat_by_the_lowest_three_branches_in_100_nm_grains": 56, "lattice_thermal_diffusivity_mm2_per_s": 0.84, "isochoric_heat_capacity_MJ_per_m3_K": 1.45, "heat_carriers": {"median_free_path_nm": 11, "median_speed_km_per_s": 1.5, "median_lifetime_ps": 7.5, "percent_of_heat_capacity_that_carries_half_the_heat": 1.7}, "frequency_below_which_heat_is_carried_cm-1": {"50%": 35, "90%": 93}, "percent_of_heat_by_frequency_cm-1": {"0 to 20": 27, "20 to 40": 30, "40 to 60": 20, "60 to 80": 11, "80 to 100": 2, "100 to 120": 2, "120 to 140": 2, "over 140": 5}, "percent_of_heat_by_branch": {"1": 26, "2": 19, "3": 20, "4": 8, "5": 8, "6": 7, "7 to 21": 13}, "modes_that_carry_the_most_heat": [{"branch": 2, "at": "q = (1/13, 0, 1/3)", "equivalent_wavevectors": 6, "frequency_cm-1": 14, "speed_km_per_s": 1.9, "lifetime_ps": 54, "percent_of_heat": 2.9}, {"branch": 3, "at": "q = (0, 0, 1/3)", "equivalent_wavevectors": 2, "frequency_cm-1": 7, "speed_km_per_s": 2.5, "lifetime_ps": 230, "percent_of_heat": 2.7}, {"branch": 1, "at": "q = (1/13, 0, 1/3)", "equivalent_wavevectors": 6, "frequency_cm-1": 13, "speed_km_per_s": 1.7, "lifetime_ps": 56, "percent_of_heat": 2.5}, {"branch": 3, "at": "q = (0, 1/13, 1/3)", "equivalent_wavevectors": 6, "frequency_cm-1": 25, "speed_km_per_s": 3.2, "lifetime_ps": 15, "percent_of_heat": 2.5}, {"branch": 2, "at": "q = (1/13, 0, 2/3)", "equivalent_wavevectors": 6, "frequency_cm-1": 15, "speed_km_per_s": 1.6, "lifetime_ps": 76, "percent_of_heat": 2.3}, {"branch": 2, "at": "q = (1/13, 0, 0)", "equivalent_wavevectors": 6, "frequency_cm-1": 15, "speed_km_per_s": 2.1, "lifetime_ps": 30, "percent_of_heat": 2.2}, {"branch": 1, "at": "q = (1/13, 0, 0)", "equivalent_wavevectors": 6, "frequency_cm-1": 13, "speed_km_per_s": 2.0, "lifetime_ps": 30, "percent_of_heat": 2.2}, {"branch": 3, "at": "q = (1/13, 0, 0)", "equivalent_wavevectors": 6, "frequency_cm-1": 25, "speed_km_per_s": 3.4, "lifetime_ps": 11, "percent_of_heat": 2.1}], "heat_capacity_weighted_anharmonic_linewidth_percent_of_frequency": 5.3, "cubic_forces_at_classical_thermal_displacements_percent_of_harmonic": 29, "four_phonon_percent_of_heat_carrying_phonons_scattering": 14, "tunnelling_percent_of_conductivity": 15}, "structure": {"cell": {"a": 4.159, "c": 39.674}, "sites": [["Ca", "3a", 0, 0, 0], ["Bi", "6c", 0, 0, 0.4257], ["Se", "6c", 0, 0, 0.131], ["Se", "6c", 0, 0, 0.2906]], "relaxed_in": "r²SCAN+rVV10", "starting_structure": "a calculated one from the Alexandria database"}, "ground_state": {"method": "r²SCAN+rVV10", "program": "dft", "energy_above_hull_meV_per_atom": 19, "magnetic_order": "none"}, "notes_on_the_results": {"notes": ["The lowest value by direction isn't settled, since much of it is tunnelling between modes, which this method overestimates across weakly bound layers or chains. So only the highest counts as a value.", "The conductivity would be 16% higher without four-phonon scattering, and 2% lower in the relaxation-time approximation.", "Our own correction for the longest sound waves, which phono3py's mesh samples poorly, gives 6% of the conductivity.", "The grains' walls are taken to scatter every phonon. The conductivity in grains includes 0.17 W/(m K) of tunnelling, which was calculated again with the walls' scattering added to the modes' widths.", "Tunnelling isn't calculated again for the mean values without four-phonon scattering and with one isotope of each element, but is held at 0.18 W/(m K).", "By the fitted force constants, the lowest optical mode at Γ is 30 cm⁻¹, moving the atoms mostly perpendicular to c, with 81% of its kinetic energy on Bi and 19% on Se (17% on Se1); and the lowest mode of the waves that double the cell, at q = (0, 0, 3/2), is 16 cm⁻¹, moving the atoms mostly perpendicular to c, with 60% of its kinetic energy on Bi and 35% on Se (18% on Se2 and 17% on Se1). Under 40 cm⁻¹ the fit can be off by tens of cm⁻¹, and can hide a weak instability. A mode can be low because its atoms are heavy, so these shares needn't show which atom is held most loosely.", "At 600 K its phonons are strongly damped. Heat then also shifts their frequencies, which is left out, and can change the value by a third or more.", "A separate calculation of its harmonic spectrum, by frozen waves, found no imaginary mode at its own wavevectors."]}, "run_times": {"this_property": ["Drawing of randomly displaced supercells: 1 s on 4 vCPUs (AMD EPYC).", "r²SCAN+rVV10 single point, 116 runs: from 7 s (35 atoms, 8 k-points) to 24 s (35 atoms, 24 k-points) on 16 vCPUs, summing to 24 min.", "r²SCAN+rVV10 single point, 2 runs (28 atoms, 2×2×2 k-mesh): 21 to 22 s each on 4 vCPUs (AMD EPYC).", "r²SCAN DFPT permittivity and Born charges with their ground state (7 atoms, 128 k-points, 432-point k-mesh for the density and further k-points of its own for the field's response): 45 s on 16 vCPUs (AMD EPYC).", "phono3py and FourPhonon, phonon Boltzmann transport with three-phonon scattering and randomly sampled four-phonon processes, after a fit of force constants to given forces (7 atoms, 1,521 three-phonon q-points): 4.2 min on 16 vCPUs (AMD EPYC).", "Together these used 7.7 vCPU-hours."]}}